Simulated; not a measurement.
{"material": "amorphous SiO₂/largely crystalline HfO₂ with an oxide layer of Ag", "family": "dipole layers between amorphous silica and largely crystalline hafnia", "design": {"dopant": "Ag", "codopant": null, "share": 50}, "added_cations_1e14_per_cm2": {"Ag": 7.26}, "method": "Learned potentials made this structure. NEP89 quenched the two films, and PET-MAD relaxed them, and then, with every mass set to 25 u, melted the middle of the stack at 5000 K, held it at 3200 K for 4.5 ps, cooled it to 1400 K in 9 ps and then to 100 K, and relaxed it. r²SCAN at 500 eV (PAW, Γ point, dipole correction) then relaxed it for up to 12 steps, towards 0.12 eV/Å. Atoms tagged 0 stayed where the potentials put them, and those tagged 2 moved as one body. The undoped stacks' and crystalline oxides' values were calculated beforehand in the DFT code, with the same PAW files. A threshold shift is the vacuum step of a blank, which is the same stack with a layer of HfO₂, less this stack's.", "check_against_measurements": "This method missed its check: for six elements, differences between mean shifts were 0.32 V off, where 0.25 was allowed and predicting no change gives 0.44. That supports a large change's direction, and not its size. The other quantities are unchecked. No measured shift was compared for Ag.", "limits": "There is no silicon channel, gate metal or fixed charge, and the layer was put at the interface by hand. The potentials have no explicit long-range electrostatics. PET-MAD's energies favour large dipoles more than r²SCAN's do, so it probably exaggerates differences between layers. The slab's free faces can set its gap. The melt's height is fixed by an assumed volume for each oxide, which the added thickness mostly repeats.", "note": "This is one small glass. Its step scatters from glass to glass by 0.6 to 1.2 V, depending on the layer, so only the mean of many is a prediction. A state's shares are as the DFT code divides it among the atoms, and another division would give other shares.", "zero_of_the_shifts": "The blank only adds HfO₂ to HfO₂, which should shift nothing, yet its vacuum step lies 0.26 ± 0.05 V from that of the stack with no layer, for an unknown cause. So the zero of these shifts is unsure by about that much, and those from the blank were mostly more negative than the measured ones.", "threshold_shift_of_all_cells_V": {"mean": -0.943, "standard_error": 0.082, "cells": 121, "mean_from_the_stack_with_no_layer": -0.669}, "r2SCAN": {"vacuum_step_hafnia_less_silica_eV": 0.138, "slab_gap_eV": 1.567, "highest_filled_state_shares": {"Si": 0.03, "O": 0.44, "Hf": 0.0, "Ag": 0.52}, "lowest_empty_state_shares": {"Si": 0.03, "O": 0.38, "Hf": 0.03, "Ag": 0.57}, "threshold_shift_V": -2.159, "largest_force_left_eV_per_angstrom": 0.107, "dopants": {"Ag": {"effective_coordination_number": 3.27, "oxygen_bond_angstrom": 2.357, "share_of_its_oxygens_on_Si": 0.56, "share_of_its_oxygens_on_Hf": 0.52}}, "Si_O_Si_bridges": 44, "oxygens_on_one_Si": 8, "O_O_bonds": 0}, "structure_from_the_learned_potentials": {"cell_angstrom": [10.5, 10.5, 28.0], "elements": "Si O O Si O O Si O O O O O O O O O O O Si Si O Si O O O O Si Si O O Si O O Si Si O Si O Si Si O O O O Si Si O O O O O O O Si Si O O O Si Si Si O O Si O O O Si O O O Si O Hf Hf O Hf O O O Hf O O Hf O O O O O O Hf Hf Hf O O O O Hf O Hf Hf O O Hf Hf O O Hf O Hf Hf O Hf O Hf O Hf O O O O O Hf O O Hf O O O Hf O O O O O O O O O O O Hf O Hf O O Ag Ag Ag Ag Ag Ag Ag O Ag O", "tags": "110110010111001001101111011001000100010100000111100100100011011010001010111222122112212221121211222211121221122221121111221122121121211221221112111111111111", "positions_angstrom": [[2.861, 9.215, 10.872], [3.442, 6.659, 9.655], [6.627, 9.704, 5.276], [9.92, 1.089, 11.087], [7.797, 6.501, 11.834], [6.718, 4.893, 7.47], [4.509, 2.993, 8.184], [5.881, 2.932, 9.06], [7.6, 8.615, 7.568], [0.197, 0.841, 12.494], [0.523, 4.487, 12.972], [7.127, 9.706, 10.056], [5.556, 5.339, 5.133], [1.045, 4.351, 5.794], [3.897, 9.844, 9.778], [8.348, 3.036, 8.134], [1.243, 9.675, 5.407], [7.434, 4.744, 10.067], [1.919, 4.433, 12.112], [0.204, 8.68, 6.184], [3.806, 8.127, 11.638], [7.197, 10.328, 11.574], [2.471, 10.19, 12.078], [1.391, 4.321, 10.527], [4.457, 6.346, 7.253], [8.343, 1.005, 11.541], [3.802, 6.583, 11.221], [7.862, 9.688, 6.353], [9.864, 2.401, 6.097], [10.074, 2.536, 10.398], [4.021, 10.445, 8.293], [7.293, 3.114, 5.685], [2.915, 6.08, 5.16], [1.078, 2.859, 9.757], [3.371, 5.82, 8.316], [4.822, 3.277, 6.604], [7.117, 3.914, 8.714], [9.256, 8.069, 9.653], [1.555, 5.878, 6.05], [6.739, 6.08, 10.703], [3.652, 4.265, 8.733], [3.831, 10.454, 5.173], [1.917, 5.953, 7.631], [3.85, 1.557, 8.382], [6.113, 4.17, 6.132], [1.38, 10.485, 13.249], [5.27, 5.853, 11.36], [9.453, 7.121, 13.604], [5.934, 0.579, 12.221], [1.891, 1.73, 6.026], [5.171, 9.845, 7.311], [3.055, 3.446, 12.659], [8.015, 0.734, 6.842], [0.844, 2.901, 6.53], [7.975, 7.542, 13.097], [9.223, 9.119, 5.675], [2.683, 10.059, 7.458], [0.941, 3.118, 8.144], [0.109, 9.022, 9.386], [7.69, 8.444, 9.182], [2.395, 0.167, 5.971], [2.039, 1.734, 10.241], [7.824, 9.089, 12.514], [8.362, 2.306, 6.663], [1.482, 8.618, 10.174], [4.749, 7.971, 5.254], [0.517, 7.113, 5.792], [4.431, 6.442, 5.639], [6.719, 7.199, 9.551], [0.293, 8.938, 7.791], [10.154, 10.459, 9.945], [5.069, 9.499, 5.712], [5.483, 4.993, 15.94], [6.389, 1.892, 18.775], [9.029, 0.412, 17.408], [3.724, 9.173, 21.047], [4.842, 7.424, 21.336], [6.207, 0.421, 22.809], [9.45, 9.275, 16.391], [3.723, 5.678, 21.048], [4.84, 0.423, 21.334], [5.932, 2.533, 16.905], [1.827, 8.347, 16.632], [7.505, 9.167, 22.437], [3.724, 2.175, 21.046], [0.637, 1.19, 16.963], [8.975, 5.67, 21.048], [6.251, 2.167, 20.85], [8.649, 0.417, 22.859], [8.452, 1.454, 15.689], [6.937, 6.42, 16.017], [2.257, 9.171, 22.441], [9.848, 5.198, 14.475], [3.4, 3.925, 22.86], [7.937, 4.267, 14.456], [7.7, 5.029, 17.525], [8.649, 3.916, 22.858], [4.839, 3.926, 21.334], [8.654, 7.419, 22.865], [7.502, 2.166, 22.435], [2.586, 1.055, 16.346], [0.935, 6.126, 15.258], [5.117, 3.678, 19.084], [2.254, 2.174, 22.436], [0.218, 8.042, 15.488], [0.958, 3.924, 22.81], [8.976, 9.167, 21.047], [0.826, 2.2, 18.753], [4.049, 10.257, 16.733], [10.093, 7.419, 21.339], [10.089, 3.918, 21.335], [1.005, 9.162, 20.857], [7.504, 5.668, 22.437], [3.576, 2.673, 15.637], [5.241, 9.398, 18.033], [3.406, 7.426, 22.867], [7.76, 3.205, 16.27], [4.033, 7.911, 18.84], [10.364, 3.905, 19.078], [4.936, 0.518, 19.236], [6.253, 9.165, 20.853], [6.212, 7.419, 22.81], [2.29, 7.145, 18.082], [3.009, 5.428, 17.485], [6.208, 3.922, 22.808], [2.254, 5.674, 22.44], [0.701, 9.19, 13.917], [1.001, 2.167, 20.852], [9.894, 4.026, 16.224], [4.233, 3.838, 17.268], [6.252, 5.669, 20.852], [2.66, 5.903, 12.11], [1.002, 5.668, 20.854], [9.045, 6.564, 16.051], [2.18, 0.782, 14.39], [3.4, 0.425, 22.859], [8.974, 2.166, 21.044], [10.127, 0.592, 19.186], [0.963, 7.418, 22.815], [0.958, 0.423, 22.81], [7.099, 10.499, 18.007], [9.686, 5.319, 17.744], [0.317, 6.802, 18.436], [10.09, 0.418, 21.335], [6.856, 7.285, 14.205], [2.694, 2.417, 18.014], [9.965, 5.669, 10.766], [4.035, 1.813, 11.266], [7.127, 2.551, 13.205], [4.742, 4.351, 13.892], [2.212, 4.364, 15.136], [4.588, 1.37, 13.94], [8.71, 10.407, 14.217], [6.258, 7.815, 17.163], [5.908, 6.109, 18.743], [8.265, 2.357, 18.11]]}, "structure_after_r2SCAN": {"cell_angstrom": [10.5, 10.5, 28.0], "elements": "Si O O Si O O Si O O O O O O O O O O O Si Si O Si O O O O Si Si O O Si O O Si Si O Si O Si Si O O O O Si Si O O O O O O O Si Si O O O Si Si Si O O Si O O O Si O O O Si O Hf Hf O Hf O O O Hf O O Hf O O O O O O Hf Hf Hf O O O O Hf O Hf Hf O O Hf Hf O O Hf O Hf Hf O Hf O Hf O Hf O O O O O Hf O O Hf O O O Hf O O O O O O O O O O O Hf O Hf O O Ag Ag Ag Ag Ag Ag Ag O Ag O", "tags": "110110010111001001101111011001000100010100000111100100100011011010001010111222122112212221121211222211121221122221121111221122121121211221221112111111111111", "positions_angstrom": [[2.866, 9.229, 10.863], [3.469, 6.675, 9.641], [6.627, 9.704, 5.276], [9.95, 1.117, 11.065], [7.844, 6.528, 11.762], [6.718, 4.893, 7.47], [4.509, 2.993, 8.184], [5.884, 2.927, 9.046], [7.6, 8.615, 7.568], [0.203, 0.829, 12.47], [0.662, 4.401, 12.931], [7.143, 9.728, 10.041], [5.556, 5.339, 5.133], [1.045, 4.351, 5.794], [3.911, 9.826, 9.76], [8.348, 3.036, 8.134], [1.243, 9.675, 5.407], [7.416, 4.744, 10.062], [2.05, 4.413, 12.058], [0.204, 8.68, 6.184], [3.813, 8.152, 11.631], [7.269, 10.332, 11.563], [2.511, 10.237, 12.042], [1.489, 4.309, 10.486], [4.457, 6.346, 7.253], [8.353, 1.074, 11.494], [3.821, 6.614, 11.212], [7.862, 9.688, 6.353], [9.864, 2.401, 6.097], [10.104, 2.582, 10.405], [4.021, 10.445, 8.293], [7.293, 3.114, 5.685], [2.915, 6.08, 5.16], [1.111, 2.862, 9.753], [3.371, 5.82, 8.316], [4.822, 3.277, 6.604], [7.117, 3.914, 8.714], [9.255, 8.1, 9.647], [1.555, 5.878, 6.05], [6.752, 6.103, 10.675], [3.652, 4.265, 8.733], [3.831, 10.454, 5.173], [1.917, 5.953, 7.631], [3.85, 1.557, 8.382], [6.113, 4.17, 6.132], [1.453, 10.568, 13.234], [5.293, 5.889, 11.355], [9.64, 7.09, 13.4], [5.977, 0.451, 12.254], [1.891, 1.73, 6.026], [5.171, 9.845, 7.311], [3.257, 3.496, 12.547], [8.015, 0.734, 6.842], [0.844, 2.901, 6.53], [8.158, 7.57, 12.995], [9.223, 9.119, 5.675], [2.683, 10.059, 7.458], [0.941, 3.118, 8.144], [0.104, 9.04, 9.388], [7.7, 8.46, 9.181], [2.395, 0.167, 5.971], [2.026, 1.69, 10.218], [8.053, 9.122, 12.419], [8.362, 2.306, 6.663], [1.478, 8.642, 10.174], [4.749, 7.971, 5.254], [0.517, 7.113, 5.792], [4.431, 6.442, 5.639], [6.717, 7.215, 9.52], [0.293, 8.938, 7.791], [10.148, 10.495, 9.905], [5.069, 9.499, 5.712], [5.565, 5.233, 15.848], [6.643, 2.021, 18.642], [9.31, 0.491, 17.34], [4.038, 9.301, 20.908], [5.156, 7.552, 21.197], [6.521, 0.55, 22.67], [9.721, 9.347, 16.36], [4.037, 5.806, 20.909], [5.154, 0.551, 21.195], [6.218, 2.71, 16.768], [2.112, 8.34, 16.672], [7.819, 9.295, 22.298], [4.038, 2.304, 20.907], [0.898, 1.316, 16.852], [9.289, 5.798, 20.909], [6.565, 2.296, 20.711], [8.964, 0.545, 22.72], [8.761, 1.509, 15.576], [7.131, 6.509, 15.925], [2.571, 9.3, 22.302], [10.07, 5.271, 14.422], [3.714, 4.053, 22.721], [8.127, 4.395, 14.402], [7.9, 5.125, 17.4], [8.963, 4.044, 22.719], [5.153, 4.054, 21.195], [8.968, 7.547, 22.726], [7.816, 2.295, 22.296], [2.827, 1.226, 16.177], [1.207, 6.195, 15.081], [5.397, 3.812, 18.959], [2.568, 2.302, 22.297], [0.52, 8.082, 15.536], [1.272, 4.052, 22.671], [9.29, 9.295, 20.908], [1.111, 2.323, 18.629], [4.29, 10.423, 16.541], [10.408, 7.547, 21.2], [10.404, 4.047, 21.196], [1.319, 9.29, 20.718], [7.819, 5.796, 22.298], [3.885, 2.816, 15.47], [5.472, 9.55, 17.857], [3.72, 7.554, 22.728], [8.088, 3.249, 16.171], [4.304, 8.069, 18.708], [10.64, 4.021, 18.955], [5.201, 0.646, 19.084], [6.567, 9.293, 20.714], [6.526, 7.547, 22.671], [2.52, 7.22, 18.195], [3.188, 5.521, 17.538], [6.522, 4.05, 22.669], [2.568, 5.802, 22.301], [0.88, 9.248, 13.949], [1.315, 2.295, 20.713], [10.124, 4.132, 16.17], [4.48, 3.993, 17.184], [6.566, 5.797, 20.713], [2.674, 5.933, 12.085], [1.316, 5.796, 20.715], [9.317, 6.657, 15.949], [2.247, 0.974, 14.282], [3.714, 0.553, 22.72], [9.288, 2.294, 20.905], [10.429, 0.7, 19.065], [1.277, 7.546, 22.676], [1.273, 0.552, 22.67], [7.342, 10.626, 17.838], [9.866, 5.438, 17.701], [0.464, 6.943, 18.363], [10.404, 0.546, 21.196], [7.06, 7.392, 14.129], [2.964, 2.561, 17.843], [9.98, 5.564, 11.026], [4.027, 1.722, 11.362], [7.517, 2.668, 13.081], [5.037, 4.428, 13.755], [2.511, 4.5, 15.065], [5.066, 1.524, 13.991], [8.74, 10.295, 14.268], [6.529, 7.958, 17.032], [6.239, 6.336, 18.666], [8.547, 2.45, 18.014]]}, "run_times": ["melt and quench of 2 cells with the learned potential PET-MAD, 64 runs (156 atoms): 2,082 to 5,046 s each on 4 vCPUs (AMD EPYC, Intel Xeon).", "r²SCAN relaxation, 124 runs (156 atoms): 103 to 966 s each on 16 vCPUs (AMD EPYC, Intel Xeon).", "HSE06 single point, 4 runs (156 atoms): 426 to 676 s each on 16 vCPUs (AMD EPYC, Intel Xeon)."]}